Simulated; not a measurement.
{"formula": "Li2Sr3In", "space_group": "P-3m1", "property": "plasma frequency and Fermi velocity", "method": {"name": "r²SCAN", "program": "The DFT code and BoltzTraP2 26.3.1", "known_error": "In our tests on 28 metals, its plasma frequencies missed the measured ones by 13% in the median and were mostly too high, most of all in the magnets Fe and FeSn, at 1.7 and 2.6 times the measured."}, "notes": ["BoltzTraP2 interpolated the bands from 3297 irreducible k-points. The sums over the Fermi surface are at 300 K, without spin–orbit coupling. The plasma frequency is Drude's, unscreened. All electrons are taken to have one mean free path λ, which isn't calculated. Correlations that make electrons heavier are left out."], "structure": {"cell": {"a": 5.853, "c": 14.434}, "sites": [["Li", "1a", 0, 0, 0], ["Li", "1b", 0, 0, 0.5], ["Li", "2d", "1/3", "2/3", 0.1731], ["Sr", "2c", 0, 0, 0.259], ["Sr", "2d", "1/3", "2/3", 0.4184], ["Sr", "2d", "1/3", "2/3", 0.9087], ["In", "2d", "1/3", "2/3", 0.6653]], "relaxed_in": "r²SCAN", "starting_structure": "a calculated one from the Alexandria database"}, "values": {"plasma_frequency_eV": 2.05, "rms_fermi_velocity_1e5_m_per_s": 2.88, "resistivity_times_mean_free_path_1e-16_ohm_m2": 36.6, "lowest_plasma_frequency_eV": 2.0, "highest_plasma_frequency_eV": 2.08, "resistivity_times_mean_free_path_along_best_axis_1e-16_ohm_m2": 35.4, "resistivity_times_mean_free_path_along_worst_axis_1e-16_ohm_m2": 39.1}, "ground_state": {"method": "r²SCAN", "program": "dft", "energy_above_hull_meV_per_atom": 19, "magnetic_order": "none"}, "notes_on_the_results": {"notes": ["The plasma frequency is 2.08 eV in the ab plane and 2.00 along c, with a root mean square of 2.05. On their own k-mesh, these sums have 0.69 states per eV and atom at the Fermi level.", "The resistivity times λ is 35.4 × 10⁻¹⁶ Ω m² in the ab plane and 39.1 along c, with a harmonic mean of 36.6."]}, "run_times": {"this_property": ["r²SCAN single point with band energies, 12 runs (12 atoms, 144 k-points): from 9 s (bands at 31 k-points) to 1.9 min (bands at 1,649 k-points) on 16 vCPUs, summing to 8.7 min.", "BoltzTraP2, band interpolation and Boltzmann transport, 5 runs (12 atoms): from 2 s (8 bands, 31 irreducible k-points) to 8 s (8 bands, 1,103 irreducible k-points) on 4 vCPUs (Intel Xeon), summing to 17 s.", "BoltzTraP2, band interpolation and Boltzmann transport (12 atoms, 8 bands, 3,297 irreducible k-points): 54 s on 32 vCPUs (AMD EPYC).", "Together these used 2.8 vCPU-hours."]}}